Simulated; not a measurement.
{"formula": "Cu2TeCl2", "space_group": "P-1", "property": "spin–orbit splittings at the band edges", "method": {"name": "r²SCAN with spin–orbit coupling", "program": "dft", "known_error": "In our tests on 11 semiconductors with no atom heavier than tellurium, r²SCAN's split-off energies were typically 5% under the measured ones (in Carrier and Wei, arXiv:cond-mat/0403409), while its gaps are usually too narrow, and its spin splittings have had only one test against measurement (Sakano et al., arXiv:1205.3005)."}, "notes": ["The bands, and so the gap, were made self-consistent with spin–orbit coupling, with no atom moved.", "The crystal has an inversion, which with time reversal keeps every level twofold, so no band's spins are split.", "Coordinates of k are in the reciprocal axes of the conventional cell.", "The remaining notes are on the crystal's structure and ground state.", "r²SCAN binds monovalent Cu in halides too weakly against divalent Cu and the metal, by 0.3 to 0.5 eV for each Cu atom in our tests against measurement. So it makes the real CuCl, CuBr and CuI unstable, and halides with less Cu too stable.", "The ground state's two gaps alone don't show whether spin–orbit coupling has inverted the bands.", "r²SCAN+rVV10 puts Cu's and Ag's filled d levels too high, so such a compound's gap is typically 1 to 2 eV too narrow, and can close."], "caution": "The crystal's structure or ground state is in some doubt; see the notes after the results.", "structure": {"cell": {"a": 6.094, "b": 6.346, "c": 6.547, "alpha": 61.69, "beta": 81.25, "gamma": 72.24}, "sites": [["Cu", "2i", -0.014, 0.1426, 0.176], ["Cu", "2i", 0.4917, 0.7023, 0.171], ["Te", "2i", 0.2633, 0.4508, 0.1053], ["Cl", "2i", 0.247, 0.1203, 0.7987], ["Cl", "2i", 0.239, 0.7976, 0.4274]], "relaxed_in": "r²SCAN+rVV10", "starting_structure": "a calculated one from the Alexandria database"}, "values": {"r²SCAN_gap_without_the_coupling_eV": 0.08, "r²SCAN_gap_with_the_coupling_eV": 0.11, "valence_top_at": "near k = (0.16, 0.17, 0.09)", "conduction_bottom_at": "near k = (0.35, 0.23, 0.25)", "valence_spin_splitting_meV": 0, "valence_spin_splitting_coefficient_α_eV_Å": 0, "conduction_spin_splitting_meV": 0, "conduction_spin_splitting_coefficient_α_eV_Å": 0}, "ground_state": {"method": "r²SCAN+rVV10", "program": "dft", "energy_above_hull_meV_per_atom": 21, "magnetic_order": "none"}, "notes_on_the_results": {"notes": ["Without the coupling, neither edge is a threefold level that lies clear of the other bands, so no split-off energy is given.", "The remaining notes are on the crystal's structure and ground state.", "The crystal's strongest bonds, judged by their lengths, formed layers before its relaxation, and now form a three-dimensional network."]}, "run_times": {"this_property": ["r²SCAN single point, 2 runs (10 atoms): 13 s (60 k-points) and 32 s (210 k-points) on 4 vCPUs (Intel Xeon).", "r²SCAN single point with band energies, 4 runs (10 atoms, 5×5×5 k-mesh): from 13 s (bands at 45 k-points) to 69 s (bands at 324 k-points) on 4 vCPUs, summing to 2.9 min.", "r²SCAN+SOC single point with band energies (10 atoms, 80 k-points, with a search for the band edges over many further k-points): 11 s on 16 vCPUs (AMD EPYC).", "Together these used 18 vCPU-minutes."]}}